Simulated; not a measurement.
{"formula": "CdZn2S3", "space_group": "Cc", "property": "point defect", "of": {"defect": "interstitial Zn"}, "method": {"name": "HSE06 supercell at one k-point, with the atoms held where r²SCAN left them after a search in PBEsol, and corrected for its size", "program": "VASP 6.6.1, with our DFT code for the band gap and the permittivities, and pydefect 0.10.1 for the correction", "known_error": "This sort of defect wasn't checked systematically, but donors' levels deeper than 0.1 eV were 0.3 eV from measured ones on average, and anion vacancies' 0.5 eV."}, "notes": ["Charges from +2 to 0 were calculated, in a supercell of 48 atoms whose images lie 10.3 Å apart. There, at one mean-value k-point, away from Γ, VASP relaxed seven defect structures with PBEsol, and then, with r²SCAN, the best at each charge that the defect held. A relaxation stops, often at its first step in the second functional, once it is predicted to gain under 4 meV more in the first or 8 meV in the second, and that gain is counted. One that runs out of steps may have up to 50 meV left. The size correction (after Kumagai and Oba) uses a static permittivity of 8.8 to 8.9 by axis.", "Only its likeliest places were calculated, so a lower one may have been missed. Only the nearest neighbours are listed, so longer bonds may be left out.", "The remaining notes are on the crystal's structure and ground state.", "The gap in r²SCAN is typically 20 to 30% too narrow, by our tests."], "caution": "Some of these results are doubtful; see the notes after them.", "structure": {"cell": {"a": 6.787, "b": 11.804, "c": 6.76, "beta": 109.08}, "sites": [["Cd", "4a", 0, 0.0869, 0], ["Zn", "4a", 0.0004, 0.417, 0.0028], ["Zn", "4a", 0.0017, 0.2547, 0.5038], ["S", "4a", 0.1053, 0.4185, 0.3696], ["S", "4a", 0.1357, 0.2625, 0.8717], ["S", "4a", 0.1386, 0.0947, 0.3946]], "relaxed_in": "r²SCAN", "starting_structure": "a calculated one from the Alexandria database"}, "values": {"host_band_gap_eV": 2.82, "stable_charges": null, "transition_levels": [{"charges": "+2/0", "above_valence_band_eV": null, "below_conduction_band_eV": null}]}, "ground_state": {"method": "r²SCAN", "program": "our DFT code", "energy_above_hull_meV_per_atom": 10, "magnetic_order": "none"}, "notes_on_the_results": {"notes": ["VASP then ran HSE06 on four of the defect's structures and on the perfect cell, with the atoms held. Those are the states that were stable in r²SCAN or might become so, and the hybrid hasn't tested any other charge. The valence-band top is the perfect cell's highest level, moved by r²SCAN's step from its k-point to the true top, and the gap of 2.8 eV is HSE06's by our DFT code.", "As the Fermi level rises through the gap, the defect's charge seems to go from +2 to 0. (+2/0) isn't settled: at a charge of +1, the study in r²SCAN, with self-interaction taken out, traps its electron, and the hybrid binds it less than that study does, and by under 0.6 eV if at all, on a structure from that study. Whatever that state's energy, the charges +2 and 0 cross 2.58 eV above the valence-band top and 0.24 eV below the conduction-band bottom. The charge of 0 may not be stable at all, since the state at a charge of +1 may lie lower. No negative state was found to be stable in the gap.", "Counting from the valence-band top, the study from r²SCAN's energies, in the same gap, has (+2/+1) at 2.41 eV; (+1/0) at 2.52 eV. That study's energy at a charge of +1 isn't plain r²SCAN's, whose self-interaction tends to spread a carrier. The trapped electron's energy is taken from its orbital, as calculated in the same structure without that carrier. Not all of that study's levels are settled.", "At a charge of +2, it has 4 S at 2.33 to 2.37 Å. At a charge of 0, it has 4 Zn at 2.47 to 2.98 Å, 4 S at 2.51 to 2.78 Å and 2 Cd at 2.69 to 2.93 Å.", "With self-interaction taken out, the study in r²SCAN traps an electron 0.41 eV from the conduction-band bottom, at a charge of +1. Methods can differ by half an eV or more on such a carrier, even on one structure.", "No run was made at a negative charge, since the search stops where PBEsol shows no level of the defect's own for more electrons, so such a state isn't ruled out.", "These further numbers aren't settled. A state at a charge of +1 isn't counted, since a carrier is bound less than in r²SCAN with its self-interaction taken out. If it is counted, then by HSE06's own states, at +2, +1 and 0, the metastable (+2/+1) lies 0.15 eV below the conduction-band bottom.", "HSE06 often makes so wide a gap too narrow, by a few tenths of an eV or, in the widest, by over 2 eV, so levels may lie further from one edge or both than is given, and one just inside the true gap may be missed."]}, "run_times": {"this_property": ["Our DFT code, r²SCAN single point (12 atoms, 36 k-points): 7 s on 4 vCPUs (AMD EPYC 9R45).", "Our DFT code, HSE06 single point (12 atoms, 36 k-points): 59 s on 16 vCPUs (AMD EPYC).", "Our DFT code, r²SCAN single point with band energies (12 atoms, 80 k-points, bands at 4 k-points): 21 s on 4 vCPUs (AMD EPYC).", "Our DFT code, r²SCAN DFPT Γ-point phonons, permittivity and Born charges with their ground state (12 atoms, 4×4×4 k-mesh, further k-points of its own for the field's response): 87 s on 16 vCPUs (AMD EPYC).", "pydefect, finite-size charge corrections, 13 runs: 2 to 3 s each on 4 vCPUs, summing to 29 s.", "Its runs, timed or not, include those on the perfect crystal, and the semilocal search for the defect's structures."]}}